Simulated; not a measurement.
{"series": "Crystals in Immm with 4 Cu, 1+2 Y and 2+2 X in the primitive cell: Hall coefficients", "what_changes": "the element X, and at times its site or the structure's type", "about": "These values are gathered from the members' own records, and the series may have further members that aren't given here. A pair of members is compared in the methods that have both. The methods disagree on it if two put it in opposite orders, each by more than any stated margin, and it's otherwise too close to tell if one is within that margin. Signs are counted likewise. A percentage is null where the mean size is within the margin. Agreement between methods doesn't show that they're right.", "quantities": [{"quantity": "the mean weak-field Hall coefficient at 295 K, for equal mean free paths, in 1e-10 m³/C", "methods_and_checks": ["Plane-wave PAW DFT, on perfect crystals at zero pressure, some of which may really be disordered, or stable only at another pressure or temperature. The main method is r²SCAN. Every method takes the main one's 0 K lattice. The transport is semiclassical, and the scattering isn't calculated: all states are assumed to have equal paths. The mean is a third of the Hall tensor's trace, and is negative for electrons. Our Hall coefficients missed their lab check, which was fixed beforehand for equal paths. In 15 nonmagnetic compounds at room temperature, two of them silicides and none an aluminide, the main method's differed from the measured ones by a median 59%, with one sign wrong, and 5 of 14 elements' signs were wrong too. For equal times the compounds' differed by 57%, with no sign wrong. With the phonons' own scattering they differed by 39%, with no sign wrong, in the 14 that gave a value. Most of the measurements are of films or were read off figures, and three doubtful ones were left out. Other studies of three of our worst misses, which we looked for only afterwards, differ from those used by up to tenfold and lie nearer to ours, so these figures may overstate our errors up to twofold."], "members": [{"member": "Y3Cu4Si4 (Immm)", "note": "In r²SCAN its ρλ differs 2.3-fold between directions, so a polycrystal's Hall coefficient can lie far from this mean.", "r²SCAN": 8.07, "PBEsol": 7.84, "LAK": 7.91, "HSE06": 7.16, "r²SCAN with spin–orbit coupling": 8.05}, {"member": "Y3Cu4Ge4 (Immm)", "note": "In r²SCAN its ρλ differs 2.1-fold between directions, so a polycrystal's Hall coefficient can lie far from this mean.", "r²SCAN": 8.59, "PBEsol": 7.91, "LAK": 8.33, "HSE06": 8.89, "r²SCAN with spin–orbit coupling": 8.6}, {"member": "Y3Cu4Sn4 (Immm)", "note": "In r²SCAN its ρλ differs 2.1-fold between directions, so a polycrystal's Hall coefficient can lie far from this mean.", "r²SCAN": 10.9, "PBEsol": 9.33, "LAK": 10.5, "HSE06": 10.8, "r²SCAN with spin–orbit coupling": 10.9}], "agreement": {"margin": 0.05, "all methods": {"on_each_member's_sign": {"agree": 3, "disagree": 0}, "on_each_pair's_order": {"agree": 3, "disagree": 0}}, "PBEsol against r²SCAN": {"on_each_member's_sign": {"agree": 3, "disagree": 0}, "on_each_pair's_order": {"agree": 3, "disagree": 0}, "mean_difference": -0.827, "mean_absolute_difference_as_percent_of_the_mean_size": 9.0, "mean_absolute_difference_in_changes_between_members_as_percent_of_their_mean_size": 47.3}, "LAK against r²SCAN": {"on_each_member's_sign": {"agree": 3, "disagree": 0}, "on_each_pair's_order": {"agree": 3, "disagree": 0}, "mean_difference": -0.273, "mean_absolute_difference_as_percent_of_the_mean_size": 3.0, "mean_absolute_difference_in_changes_between_members_as_percent_of_their_mean_size": 8.5}, "HSE06 against r²SCAN": {"on_each_member's_sign": {"agree": 3, "disagree": 0}, "on_each_pair's_order": {"agree": 3, "disagree": 0}, "mean_difference": -0.237, "mean_absolute_difference_as_percent_of_the_mean_size": 4.8, "mean_absolute_difference_in_changes_between_members_as_percent_of_their_mean_size": 42.8}, "r²SCAN with spin–orbit coupling against r²SCAN": {"on_each_member's_sign": {"agree": 3, "disagree": 0}, "on_each_pair's_order": {"agree": 3, "disagree": 0}, "mean_difference": -0.00333, "mean_absolute_difference_as_percent_of_the_mean_size": 0.1, "mean_absolute_difference_in_changes_between_members_as_percent_of_their_mean_size": 1.1}}}, {"quantity": "the mean weak-field Hall coefficient at 295 K, for equal relaxation times, in 1e-10 m³/C", "methods_and_checks": ["Plane-wave PAW DFT, on perfect crystals at zero pressure, some of which may really be disordered, or stable only at another pressure or temperature. The main method is r²SCAN. Every method takes the main one's 0 K lattice. The transport is semiclassical, and the scattering isn't calculated: all states are assumed to have equal times. The mean is a third of the Hall tensor's trace, and is negative for electrons. Our Hall coefficients missed their lab check, which was fixed beforehand for equal paths. In 15 nonmagnetic compounds at room temperature, two of them silicides and none an aluminide, the main method's differed from the measured ones by a median 59%, with one sign wrong, and 5 of 14 elements' signs were wrong too. For equal times the compounds' differed by 57%, with no sign wrong. With the phonons' own scattering they differed by 39%, with no sign wrong, in the 14 that gave a value. Most of the measurements are of films or were read off figures, and three doubtful ones were left out. Other studies of three of our worst misses, which we looked for only afterwards, differ from those used by up to tenfold and lie nearer to ours, so these figures may overstate our errors up to twofold."], "members": [{"member": "Y3Cu4Si4 (Immm)", "note": "In r²SCAN its ρλ differs 2.3-fold between directions, so a polycrystal's Hall coefficient can lie far from this mean.", "r²SCAN": 4.73, "PBEsol": 4.9, "LAK": 4.92, "HSE06": 5.19, "r²SCAN with spin–orbit coupling": 4.77}, {"member": "Y3Cu4Ge4 (Immm)", "note": "In r²SCAN its ρλ differs 2.1-fold between directions, so a polycrystal's Hall coefficient can lie far from this mean.", "r²SCAN": 5.02, "PBEsol": 5.2, "LAK": 5.21, "HSE06": 5.83, "r²SCAN with spin–orbit coupling": 5.06}, {"member": "Y3Cu4Sn4 (Immm)", "note": "In r²SCAN its ρλ differs 2.1-fold between directions, so a polycrystal's Hall coefficient can lie far from this mean.", "r²SCAN": 6.51, "PBEsol": 6.4, "LAK": 6.62, "HSE06": 7.05, "r²SCAN with spin–orbit coupling": 6.57}], "agreement": {"margin": 0.05, "all methods": {"on_each_member's_sign": {"agree": 3, "disagree": 0}, "on_each_pair's_order": {"agree": 3, "disagree": 0}}, "PBEsol against r²SCAN": {"on_each_member's_sign": {"agree": 3, "disagree": 0}, "on_each_pair's_order": {"agree": 3, "disagree": 0}, "mean_difference": 0.08, "mean_absolute_difference_as_percent_of_the_mean_size": 2.8, "mean_absolute_difference_in_changes_between_members_as_percent_of_their_mean_size": 16.3}, "LAK against r²SCAN": {"on_each_member's_sign": {"agree": 3, "disagree": 0}, "on_each_pair's_order": {"agree": 3, "disagree": 0}, "mean_difference": 0.163, "mean_absolute_difference_as_percent_of_the_mean_size": 3.0, "mean_absolute_difference_in_changes_between_members_as_percent_of_their_mean_size": 4.5}, "HSE06 against r²SCAN": {"on_each_member's_sign": {"agree": 3, "disagree": 0}, "on_each_pair's_order": {"agree": 3, "disagree": 0}, "mean_difference": 0.603, "mean_absolute_difference_as_percent_of_the_mean_size": 11.1, "mean_absolute_difference_in_changes_between_members_as_percent_of_their_mean_size": 19.7}, "r²SCAN with spin–orbit coupling against r²SCAN": {"on_each_member's_sign": {"agree": 3, "disagree": 0}, "on_each_pair's_order": {"agree": 3, "disagree": 0}, "mean_difference": 0.0467, "mean_absolute_difference_as_percent_of_the_mean_size": 0.9, "mean_absolute_difference_in_changes_between_members_as_percent_of_their_mean_size": 1.1}}}, {"quantity": "the transverse magnetoresistance at 295 K, in 10 T and for a path of 10 nm, in %", "methods_and_checks": ["Plane-wave PAW DFT, on perfect crystals at zero pressure, some of which may really be disordered, or stable only at another pressure or temperature. The main method is r²SCAN. Every method takes the main one's 0 K lattice. The transport is semiclassical, and the scattering isn't calculated: all states are assumed to have equal paths. It's a mean over three axes at right angles, and has no lab check."], "members": [{"member": "Y3Cu4Si4 (Immm)", "r²SCAN": 1.3, "PBEsol": 1.4, "LAK": 1.3, "HSE06": 1.3, "r²SCAN with spin–orbit coupling": 1.3}, {"member": "Y3Cu4Ge4 (Immm)", "r²SCAN": 1.6, "PBEsol": 1.5, "LAK": 1.5, "HSE06": 1.5, "r²SCAN with spin–orbit coupling": 1.6}, {"member": "Y3Cu4Sn4 (Immm)", "r²SCAN": 1.7, "PBEsol": 1.8, "LAK": 1.6, "HSE06": 1.6, "r²SCAN with spin–orbit coupling": 1.6}], "agreement": {"margin": 0.01, "all methods": {"on_each_member's_sign": {"agree": 3, "disagree": 0}, "on_each_pair's_order": {"agree": 2, "disagree": 0, "too_close_to_tell": 1}}, "PBEsol against r²SCAN": {"on_each_member's_sign": {"agree": 3, "disagree": 0}, "on_each_pair's_order": {"agree": 3, "disagree": 0}, "mean_difference": 0.0333, "mean_absolute_difference_as_percent_of_the_mean_size": 6.5, "mean_absolute_difference_in_changes_between_members_as_percent_of_their_mean_size": 50.0}, "LAK against r²SCAN": {"on_each_member's_sign": {"agree": 3, "disagree": 0}, "on_each_pair's_order": {"agree": 3, "disagree": 0}, "mean_difference": -0.0667, "mean_absolute_difference_as_percent_of_the_mean_size": 4.3, "mean_absolute_difference_in_changes_between_members_as_percent_of_their_mean_size": 25.0}, "HSE06 against r²SCAN": {"on_each_member's_sign": {"agree": 3, "disagree": 0}, "on_each_pair's_order": {"agree": 3, "disagree": 0}, "mean_difference": -0.0667, "mean_absolute_difference_as_percent_of_the_mean_size": 4.3, "mean_absolute_difference_in_changes_between_members_as_percent_of_their_mean_size": 25.0}, "r²SCAN with spin–orbit coupling against r²SCAN": {"on_each_member's_sign": {"agree": 3, "disagree": 0}, "on_each_pair's_order": {"agree": 2, "disagree": 0, "too_close_to_tell": 1}, "mean_difference": -0.0333, "mean_absolute_difference_as_percent_of_the_mean_size": 2.2, "mean_absolute_difference_in_changes_between_members_as_percent_of_their_mean_size": 25.0}}}]}